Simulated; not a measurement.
{"formula": "Li4GeO4", "space_group": "Cmcm", "property": "lattice thermal conductivity", "of": {"temperature_K": 600}, "method": {"name": "the phonons' Boltzmann equation with three-phonon, four-phonon and isotope scattering, and wave-like tunnelling between branches, on forces from r²SCAN", "program": "The DFT code, phono3py 4.13 and FourPhonon 1.3, with our own scripts for the force constants", "known_error": "In our test of r²SCAN near 300 K on 7 crystals with such strongly damped phonons, it was typically a factor of 1.4 from the measured value, and mostly too low."}, "notes": ["The conductivity is a mean over directions, for the perfect lattice as it is at 0 K, whether or not that survives to this temperature.", "The force constants were fitted to the forces in 78 randomly displaced supercells, with Born charges found by perturbation theory with r²SCAN.", "The strongest bonds set the cubic forces' share, which says little of a loosely held atom.", "The carriers' medians are weighted by the heat that each mode carries, and that of the free path needn't be the product of the other two. These medians follow whichever modes still carry the heat, so more scattering can raise them.", "Branches are counted from the lowest at each wavevector.", "The phonons' mesh has 350 wavevectors, and a listed mode's share of the heat is that of all its equivalent wavevectors together. The modes nearest Γ also stand for the longer waves that the mesh misses, so their shares, and those of the lowest frequencies, depend on the mesh.", "Tunnelling between branches is in the conductivity, and is left out of the shares of the heat and of the medians.", "An element's sites are numbered in the order in which the structure lists them.", "Wavevectors q are in the reciprocal axes of the conventional cell.", "The remaining notes are on the crystal's structure and ground state.", "The gap in r²SCAN is typically 20 to 30% too narrow, by our tests."], "caution": "Some of these results are doubtful; see the notes after them.", "structure": {"cell": {"a": 7.754, "b": 7.307, "c": 6.038}, "sites": [["Li", "8e", 0.1612, 0, 0], ["Li", "8g", 0.1474, 0.2721, 0.25], ["Ge", "4c", 0, 0.6601, 0.25], ["O", "8f", 0, 0.2042, 0.5067], ["O", "8g", 0.1951, 0.5366, 0.25]], "relaxed_in": "r²SCAN", "starting_structure": "a measured one from the Crystallography Open Database"}, "values": {"conductivity_W_per_m_K": 5.0, "conductivity_by_axis_W_per_m_K": {"a": 4.8, "b": 4.3, "c": 5.8}, "isotopically_pure_conductivity_W_per_m_K": 5.0, "conductivity_in_100_nm_grains_W_per_m_K": 4.1, "conductivity_by_axis_within_one_100_nm_grain_W_per_m_K": {"a": 4.0, "b": 3.6, "c": 4.8}, "frequency_below_which_heat_is_carried_in_100_nm_grains_cm-1": {"50%": 105, "90%": 300}, "percent_of_heat_by_the_lowest_three_branches_in_100_nm_grains": 70, "lattice_thermal_diffusivity_mm2_per_s": 1.3, "isochoric_heat_capacity_MJ_per_m3_K": 3.94, "heat_carriers": {"median_free_path_nm": 13, "median_speed_km_per_s": 3.9, "median_lifetime_ps": 3.1, "percent_of_heat_capacity_that_carries_half_the_heat": 0.85}, "frequency_below_which_heat_is_carried_cm-1": {"50%": 86, "90%": 249}, "percent_of_heat_by_frequency_cm-1": {"0 to 50": 17, "50 to 100": 38, "100 to 150": 22, "150 to 200": 7, "200 to 250": 5, "250 to 300": 2, "300 to 350": 2, "350 to 400": 2, "over 400": 4}, "percent_of_heat_by_branch": {"1": 22, "2": 33, "3": 20, "4": 3, "5": 2, "6": 2, "7 to 54": 17}, "modes_that_carry_the_most_heat": [{"branch": 2, "at": "q = (0, 0, 1/7)", "equivalent_wavevectors": 2, "frequency_cm-1": 34, "speed_km_per_s": 4.3, "lifetime_ps": 41, "percent_of_heat": 4.2}, {"branch": 2, "at": "q = (0, 1/5, 0)", "equivalent_wavevectors": 2, "frequency_cm-1": 38, "speed_km_per_s": 4.1, "lifetime_ps": 32, "percent_of_heat": 3.6}, {"branch": 1, "at": "q = (0, 0, 1/7)", "equivalent_wavevectors": 2, "frequency_cm-1": 31, "speed_km_per_s": 4.0, "lifetime_ps": 33, "percent_of_heat": 3.0}, {"branch": 2, "at": "q = (1/5, 0, 0)", "equivalent_wavevectors": 2, "frequency_cm-1": 34, "speed_km_per_s": 4.0, "lifetime_ps": 29, "percent_of_heat": 2.9}, {"branch": 3, "at": "q = (1/5, 0, 0)", "equivalent_wavevectors": 2, "frequency_cm-1": 62, "speed_km_per_s": 7.1, "lifetime_ps": 8.8, "percent_of_heat": 2.8}, {"branch": 1, "at": "q = (1/5, 1/5, 0)", "equivalent_wavevectors": 4, "frequency_cm-1": 50, "speed_km_per_s": 3.7, "lifetime_ps": 18, "percent_of_heat": 2.8}, {"branch": 3, "at": "q = (1/5, 0, 1/7)", "equivalent_wavevectors": 4, "frequency_cm-1": 83, "speed_km_per_s": 6.8, "lifetime_ps": 5.2, "percent_of_heat": 2.5}, {"branch": 2, "at": "q = (1/5, 1/5, 1/7)", "equivalent_wavevectors": 8, "frequency_cm-1": 64, "speed_km_per_s": 4.2, "lifetime_ps": 6.9, "percent_of_heat": 2.4}], "heat_capacity_weighted_anharmonic_linewidth_percent_of_frequency": 5.1, "cubic_forces_at_classical_thermal_displacements_percent_of_harmonic": 28, "four_phonon_percent_of_heat_carrying_phonons_scattering": 11, "tunnelling_percent_of_conductivity": 19}, "ground_state": {"method": "r²SCAN", "program": "dft", "energy_above_hull_meV_per_atom": 0, "magnetic_order": "none"}, "notes_on_the_results": {"notes": ["The conductivity would be 11% higher without four-phonon scattering, and unchanged in the relaxation-time approximation.", "Our own correction for the longest sound waves, which phono3py's mesh samples poorly, gives 12% of the conductivity.", "The grains' walls are taken to scatter every phonon. The conductivity in grains includes 0.95 W/(m K) of tunnelling, which was calculated again with the walls' scattering added to the modes' widths. The values by axis within one grain include tunnelling.", "Tunnelling isn't calculated again for the mean values without four-phonon scattering and with one isotope of each element, but is held at 0.95 W/(m K).", "By the fitted force constants, the lowest optical mode at Γ is 113 cm⁻¹, with 77% of its kinetic energy on O (39% on O2 and 38% on O1) and 22% on Li (16% on Li2); and the lowest mode of the waves that double the cell, at q = (1/2, 1/2, 0), is 99 cm⁻¹, moving the atoms mostly along c, with 53% of its kinetic energy on Ge, 36% on O (22% on O1 and 13% on O2) and 11% on Li. A mode can be low because its atoms are heavy, so these shares needn't show which atom is held most loosely.", "At 600 K its phonons are strongly damped. Heat then also shifts their frequencies, which is left out, and can change the value by a third or more.", "A separate calculation of its harmonic spectrum, by frozen waves, found no imaginary mode at its own wavevectors.", "The remaining notes are on the crystal's structure and ground state.", "Learned potentials relaxed some other structures of this formula and put them higher, and DFT didn't calculate them, so one may still be lower."]}, "run_times": {"this_property": ["Drawing of randomly displaced supercells: 3 s on 4 vCPUs (AMD EPYC).", "r²SCAN single point, 60 runs: from 4 s (90 atoms, 4 k-points) to 13 s (90 atoms, 12 k-points) on 16 vCPUs (AMD EPYC), summing to 7.5 min.", "r²SCAN single point, 22 runs: from 7 s (54 atoms, 4 k-points) to 14 s (54 atoms, 9 k-points) on 4 vCPUs (AMD EPYC), summing to 4.3 min.", "r²SCAN DFPT permittivity and Born charges with their ground state (18 atoms, 60 k-points, further k-points of its own for the field's response): 8 s on 16 vCPUs (AMD EPYC).", "phono3py and FourPhonon, phonon Boltzmann transport with three-phonon scattering and randomly sampled four-phonon processes, after a fit of force constants to given forces (18 atoms, 350 three-phonon q-points): 3.1 min on 16 vCPUs (AMD EPYC).", "Together these used 3.2 vCPU-hours."]}}